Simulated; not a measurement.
{"film": "amorphous In–Ga–Zn oxide (In:Ga:Zn = 4:1:1)", "defect": "one added H", "method": "Plane-wave PAW DFT in VASP 6.6.1, with the potentials In_d, Ga_d_GW, Zn, O and H, at 450 eV, in a periodic amorphous cell of about 72 metal atoms, made self-consistent at the one k-point (¼, ¼, ¼). Each run begins with a rough one in PBEsol, which in a charged cell gives a BRMIX warning, as it starts from neutral atoms. Every run is a single point at a structure that r²SCAN relaxed in our DFT code, in a cell that a learned potential had quenched. A defect's structure is a minimum from a search about one site. It needn't be the lowest there, nor its charge the stable one. The cell has one defect for about 100 O, and a uniform background cancels any charge. Its O are matched to the perfect film's by the least movement, which also names any vacant site, and a distance from the defect is from the nearest of that site and its H. r²SCAN and LAK are meta-GGAs, and HSE06 is a screened hybrid. A quadrupole coupling, as NMR sees it, is C_Q = eQV_zz/h, where V_zz is the largest principal value in size of the electric field gradient at the nucleus, with the atoms at rest and no spin. η is that tensor's asymmetry, from 0 to 1, and near 1 the sign of C_Q means little. Q is 2.85783 for ²H, −25.58 for ¹⁷O, 772 for ¹¹⁵In, 107 for ⁷¹Ga and 122 for ⁶⁷Zn, in mb (Pyykkö, Mol. Phys. 116, 1328, 2018), the last good to 8%. The cores are frozen, so their polarisation is left out. The atoms described are any H, any hydroxyl's O, the nearest metal to any H on metal and, where electrons are trapped, the nearby metal or pair of metals whose spheres gain most s electrons in r²SCAN. Beside an H, those must also match the metals that hold the electrons in our DFT code. If that leaves no O or no metal, the most changed one is added, which is that within 4 Å whose 1s level the defect moves most, up or down. In, Ga and Zn count as bonded to O within 2.65, 2.35 and 2.5 Å, and to H within 2.45, 2.2 and 2.25, and H to O within 1.3.", "film's_making": "The film is modelled by 7 cubic, periodic and stoichiometric cells of 174 atoms, with no surface and no hydrogen of their own. A learned potential cooled each from a melt, at 10 K/ps from 1,900 to 700 K, at no pressure. 1 more of this film's cells was dropped for beginning to crystallise. r²SCAN relaxed the cells to zero pressure, though a cube keeps a shear stress of about 1 GPa, and aged them: it put a vacancy (neutral, and +2) or a proton at each O, or a hydride beside each metal atom, relaxed, undid that and relaxed again, and kept any form that was over 0.04 eV lower with no O–O or metal–metal bond. A wider search can still find lower ones. A sputtered or ALD film isn't made so, and its structure may differ.", "known_errors": "Against PySCF's r²SCAN with all electrons in 11 small molecules, the gradients at In, Ga and Zn were on average 10 to 12% too small with the usual potentials, and 2 to 4% with semicore ones, which free the next s and p shells. With either they were about 4% too small at O, and 3% too large at H. In four cells of amorphous InGaZnO₄, semicore potentials raised In's by 10%, Ga's by 9% and Zn's by 4%. No value here is corrected for that. In five defects' cells with the usual potentials, a cutoff of 600 eV or four k-points moved an element's in r²SCAN by under 1% on average. No larger cell was tried, and no second code has repeated a film.", "lab_check": "Against seven measured couplings of Zn, Ga and O in crystalline oxides and hydroxides, r²SCAN's median miss was 20%, which misses our bar of 15%, LAK's 20% and HSE06's 18%. r²SCAN's were 20 to 26% too small at three Ga, 43% at the one Zn, and up to 17% too large at three O. With semicore potentials, which we tried afterwards, its median miss was 18%. We found none at In or H, or in a film.", "series": "Quadrupole couplings: added H atoms in amorphous In–Ga–Zn oxide (In:Ga:Zn = 4:1:1)", "cell": {"name": "cell 4, site 168", "atoms_with_no_defect": "In48 Ga12 Zn12 O102", "side_Å": 13.05, "film's_density_g/cm³": 6.37}, "charge": "−1", "hydrogen_is": "H on metal", "atoms_within_4_Å_of_the_defect_or_described_below,_by_their_numbers_in_this_cell,_xyz_in_Å": "H 174: 0.00 0.00 0.00; In 2: 1.01 -0.88 1.15; In 0: 0.36 1.79 -1.68; O 163: -2.04 -1.24 0.93; O 168: 0.32 -0.16 -2.56; O 146: 1.80 1.90 -0.16; In 38: -0.96 -1.88 -1.97; O 100: -0.07 -0.16 2.89; O 85: 2.90 -1.06 0.13; O 169: 0.92 -2.62 -1.57; Zn 60: 3.19 0.69 -0.57; O 122: -2.79 1.82 -0.27; O 91: 1.06 -3.00 1.35; Zn 65: -1.72 -1.25 2.77; Ga 50: 1.85 -1.44 -2.67; Ga 49: -1.69 3.06 0.68; O 92: -0.46 3.48 -0.73; In 8: -0.16 1.88 3.07; In 24: -3.43 0.39 1.11; O 139: -2.78 -0.85 -2.33; O 153: -2.28 1.87 2.30; O 138: 2.51 -0.75 2.81; O 164: -0.08 3.46 1.80", "about_this_form": ["This form came from a search for H on metal, which usually isn't the lowest at this charge: in r²SCAN a hydroxyl beside a metal–metal bond is often lower.", "The film doesn't go back once this defect is undone, so its changes include a lasting rearrangement."], "nuclei": [{"nucleus": "²H of atom 174", "is": "an H on metal", "neighbours_(and_how_many_O_each_metal_has)": "In at 1.77 Å (4 O); nearest O at 2.56 and 2.58 Å", "C_Q_MHz": {"r²SCAN": 0.057, "LAK": 0.059, "HSE06": 0.058}, "η": {"r²SCAN": 0.03, "LAK": 0.02, "HSE06": 0.04}}, {"nucleus": "¹⁷O of atom 146", "is": "the most changed O within 4 Å", "neighbours_(and_how_many_O_each_metal_has)": "Zn at 1.88 Å (4 O), Zn at 1.95 Å (5 O), In at 2.10 Å (5 O)", "from_the_defect_Å": 2.62, "in_the_perfect_film": "Zn at 1.96 Å (4 O), Zn at 2.06 Å (4 O), In at 2.15 Å (5 O), In at 2.31 Å (6 O)", "moved_from_there_Å": 0.57, "in_the_perfect_film_in_r²SCAN": {"C_Q_MHz": 1.04, "η": 0.49}, "C_Q_MHz": {"r²SCAN": 4.52, "LAK": 4.22, "HSE06": 4.77}, "η": {"r²SCAN": 0.42, "LAK": 0.45, "HSE06": 0.4}}, {"nucleus": "¹¹⁵In of atom 2", "is": "the nearest metal to an H on metal", "neighbours": "O at 2.13, 2.15, 2.17 and 2.24 Å; H at 1.77 Å; nearest metal In at 3.08 Å", "from_the_defect_Å": 1.77, "in_the_perfect_film": "O at 2.06, 2.07, 2.14, 2.31, 2.36 and 2.42 Å; nearest metal Zn at 2.83 Å", "moved_from_there_Å": 0.37, "in_the_perfect_film_in_r²SCAN": {"C_Q_MHz": -329, "η": 0.72}, "C_Q_MHz": {"r²SCAN": -298, "LAK": -295, "HSE06": -314}, "η": {"r²SCAN": 0.89, "LAK": 0.89, "HSE06": 0.87}}], "other_atoms_within_4_Å": {"columns": "the atom (and its neighbours), its distance from the defect in Å, C_Q in MHz in the perfect film in r²SCAN, the same here in r²SCAN, LAK and HSE06, and η here in r²SCAN", "rows": ["In 0 (5 O) 2.48 331 337 334 357 0.33", "O 163 (In2Zn, was In3Zn) 2.56 -2.91 -3.83 -3.70 -3.95 0.87", "O 168 (In2GaZn) 2.58 -2.54 -2.34 -2.19 -2.49 0.67", "In 38 (5 O, was 6 O) 2.89 247 365 361 383 0.31", "O 100 (In3Zn) 2.89 4.12 -2.60 -2.46 -2.74 0.59", "O 85 (In2Zn2, was In2GaZn) 3.09 2.22 -2.67 -2.52 -2.75 0.86", "O 169 (In2Ga, was In3Ga) 3.19 3.04 3.69 3.39 3.92 0.32", "Zn 60 (4 O) 3.31 33.3 32.4 33.1 33.0 0.06", "O 122 (In2Ga) 3.34 3.29 -2.68 -2.57 -2.75 0.91", "O 91 (In3, was In3Zn) 3.46 4.49 4.78 4.33 5.15 0.63", "Zn 65 (4 O, was 5 O) 3.49 39.4 -21.5 -21.8 -22.9 0.43", "Ga 50 (5 O, was 6 O) 3.56 13.9 -18.5 -18.6 -19.2 0.63", "Ga 49 (5 O) 3.56 14.1 14.6 14.7 15.1 0.63", "O 92 (InGaZn2) 3.59 2.32 2.96 2.90 3.04 0.45", "In 8 (5 O) 3.60 -208 -282 -280 -296 0.61", "In 24 (6 O, was 5 O) 3.63 222 -190 -189 -201 0.68", "O 139 (In4) 3.72 2.51 2.70 2.46 2.86 0.56", "O 153 (In2GaZn) 3.74 1.67 -2.06 -2.02 -2.10 0.70", "O 138 (In3Zn, was In2Zn) 3.84 4.13 -2.83 -2.74 -2.96 0.32", "O 164 (In2GaZn) 3.90 1.48 -2.03 -1.91 -2.15 0.54"]}, "run_times": ["r²SCAN ground state, with core levels and field gradients, in VASP, 2 runs (174 to 175 atoms): 614 to 749 s each on 16 vCPUs (AMD EPYC, Intel Xeon).", "LAK ground state, with core levels and field gradients, in VASP (175 atoms): 615 s on 16 vCPUs (AMD EPYC).", "HSE06 ground state, with core levels and field gradients, in VASP (175 atoms): 2,711 s on 16 vCPUs (AMD EPYC)."]}